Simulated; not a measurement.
{"formula": "KLiThTe3", "space_group": "Cmcm", "property": "relaxed structure and formation energy", "method": {"name": "r²SCAN+rVV10", "program": "our DFT code"}, "notes": ["A learned potential took the relaxation's first steps, and DFT finished it. No distortion of lower symmetry was looked for, except any that an order of spins or orbitals brings, so the crystal may be unstable against one.", "The values with spin–orbit coupling rest on a further run, with no atom moved. All the others leave it out. In our tests on ThN and ThTe, the coupling raised the formation energy by 0.01 eV per atom in our DFT code, but by 0.06 and 0.03 in VASP.", "The hull is built from a list of measured and predicted phases of these elements, in the same method. Most of those were relaxed by a learned potential and then loosely by DFT, which in a few left the potential's cell as it was.", "In our tests the cohesive energies of Th to Cm missed by up to 1 eV per atom.", "A label such as Te1 counts that element's sites, in the structure's order.", "The formation energy is relative to bcc K, bcc Li, fcc Th and trigonal Te.", "Our list of phases has no other structure of this formula, so none was compared.", "Thorium has no stable isotope, so this crystal is radioactive.", "The gap in r²SCAN+rVV10 is typically 20 to 30% too narrow, by our tests.", "With spin–orbit coupling a gap in r²SCAN+rVV10 is usually too narrow, so it needn't be nearer the real one than the gap without."], "structure": {"cell": {"a": 4.563, "b": 15.062, "c": 11.871}, "sites": [["K", "4c", 0, 0.2527, 0.25], ["Li", "4c", 0, 0.5338, 0.25], ["Th", "4a", 0, 0, 0], ["Te", "4c", 0, 0.9312, 0.25], ["Te", "8f", 0, 0.3647, 0.5579]], "relaxed_in": "r²SCAN+rVV10", "before_relaxation": {"source": "a calculated one from the Open Quantum Materials Database", "space_group": "Cmcm", "cell": {"a": 4.582, "b": 15.284, "c": 11.903}, "sites": [["K", "4c", 0, 0.2532, 0.25], ["Li", "4c", 0, 0.5328, 0.25], ["Th", "4a", 0, 0, 0], ["Te", "4c", 0, 0.9313, 0.25], ["Te", "8f", 0, 0.3663, 0.5578]]}}, "values": {"formation_energy_eV_per_atom": -1.393, "energy_above_hull_meV_per_atom": 0, "cohesive_energy_eV_per_atom": 4.13, "band_gap_eV": 1.91, "gap_is_direct": false, "least_direct_gap_eV": 2.06, "density_g_per_cm3": 5.38, "volume_Å3_per_atom": 33.99, "magnetic_order": "none", "formation_energy_with_spin_orbit_eV_per_atom": -1.39, "band_gap_with_spin_orbit_eV": 1.73, "least_direct_gap_with_spin_orbit_eV": 1.9, "dimensions_of_bonding": 3, "is_polar": false, "nearest_neighbours_Å": {"Li–Te": 2.75, "Th–Te": 3.13, "K–Te": 3.53}, "neighbours": {"K": "8 Te (2 at 3.53, 4 at 3.68 and 2 at 4.03 Å) and 2 Li at 4.01 Å", "Li": "4 Te (2 at 2.75 and 2 at 2.76 Å) [LiTe₄ tetrahedron]", "Th": "6 Te (4 at 3.13 and 2 at 3.14 Å) [ThTe₆ octahedron, angles 87 to 93°]", "Te1": "2 Li at 2.76 Å (112° apart), 2 Th at 3.14 Å and 2 K at 3.53 Å", "Te2": "1 Li at 2.75 Å, 2 Th at 3.13 Å and 3 K (2 at 3.68 and 1 at 4.03 Å)"}, "shortest_distances_of_other_pairs_Å": {"Li–Th": 3.78}, "lowest_mixture_of_other_formulas": [{"formula": "K2ThTe3", "space_group": "C2/m", "share_of_atoms": 0.5, "formation_energy_eV_per_atom": -1.471, "structure_is_by_analogy": true}, {"formula": "Li2Te", "space_group": "Fm-3m", "share_of_atoms": 0.25, "formation_energy_eV_per_atom": -1.178, "structure_is_from": "the Materials Project"}, {"formula": "ThTe2", "space_group": "Pnma", "share_of_atoms": 0.25, "formation_energy_eV_per_atom": -1.425, "structure_is_by_analogy": true}], "energy_above_that_mixture_meV_per_atom": -7}, "notes_on_the_results": {"notes": ["Through its 4 Te, Li shares edges with 4 Th, and corners with 2 Li (Li–Te–Li 112°). Through its 6 Te, Th shares edges with 4 Li and 2 Th, and corners with 2 Th (Th–Te–Th 141°). That count leaves out K.", "No moments survive from a start with parallel spins.", "The band gap is indirect, from a point near k = (0.04, 0, 0.44) to the zone-boundary point k = (0, 1, 0). The least direct gap lies at a point near k = (0, 1, 0.14). Here k is in the reciprocal axes of the conventional cell."], "on_the_method": {"known_error": "On compounds with a large volume per atom in our tests, it missed measured formation enthalpies by 0.06 eV per atom and volumes by 1.7% on average. Its competing phases and elements may have used any of our builds. Put on one zero, their energies agreed within 0.13 meV per atom in nine of ten, but about one magnetic run in fifty ended in another state."}}, "run_times": {"relaxation_and_ground_state": ["The learned potential PET-MAD, first guess at the structure, which DFT may not use (12 atoms): 20 s on 4 vCPUs (AMD EPYC).", "Our DFT code, r²SCAN+rVV10 single point, 3 runs (12 atoms): from 15 s (20 k-points) to 32 s (96 k-points) on 4 vCPUs (Intel Xeon), summing to 78 s.", "Our DFT code, r²SCAN+rVV10 relaxation (12 atoms, 24 k-points, 5 steps): 35 s on 4 vCPUs (Intel Xeon).", "Our DFT code, r²SCAN+rVV10 single point with band energies, 3 runs (12 atoms, 24 k-points): from 7 s (bands at 29 k-points) to 10 s (bands at 49 k-points) on 16 vCPUs, summing to 25 s.", "Our DFT code, r²SCAN+rVV10+SOC single point with band energies, 2 runs (12 atoms, 20 k-points): 11 s (with a search for the band edges over many further k-points) and 17 s (bands at 13 k-points) on 16 vCPUs (AMD EPYC).", "Together these used 23 vCPU-minutes."]}}